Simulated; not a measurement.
{"molecule": "BBrI2", "what": "The cross section and rate for the ionisation of bromodiiodoborane by electrons, with its polarisability, in the gas", "formula": "BBrI2", "about": "Each species is calculated as one molecule in vacuum, in its lowest form found. Molecules are chosen to fill series, and some have never been made.", "series": ["The ions of MBrI2, in the gas", "The ions of BI2X, in the gas", "The ions of BBrX2, in the gas", "The ions of BBr₃₋ₙIₙ, in the gas", "The ions of BBrIₙ, in the gas"], "method": {"structure": "The lowest form found of the neutral, a singlet, from starts that the learned potential OrbMol-v2 proposed. It was relaxed in ωB97X-D3(BJ), in PySCF.", "cross_section": "The binary-encounter-Bethe (BEB) model of Kim and Rudd (Phys. Rev. A 50, 3954), a formula with no fitted constant, on the binding and kinetic energies of Hartree–Fock orbitals from PySCF 2.15.1. Those are in def2-TZVP. The level with the largest share (92%) of the orbital that ωB97X-D3(BJ)'s ion lacks is moved to ωB97M-V's vertical ionisation energy, as is any that lies above that, and the others keep Hartree–Fock's energies, which are often too deep. The rates depend strongly on those levels, so they're rougher than the peak. It's the total over all the ions that a collision gives, but leaves out excitation followed by autoionisation. Orbitals of like energies are listed together. Atoms beyond Ne have that basis uncontracted, and SBKJC core potentials, after Huo and Kim (Chem. Phys. Lett. 319, 576). Ionisation from those cores is left out.", "on_G₀W₀'s_levels": "The same sum, on ωB97X-D3(BJ)'s orbitals in that basis, with their binding energies from PySCF's G₀W₀ (density-fitted, by analytic continuation), and with no level moved. Each estimates a band of the photoelectron spectrum, without spin–orbit coupling, though beyond about 20 eV a real band often breaks up into satellites. Levels that DFT puts deeper than 40 eV only keep DFT's energies, and are marked so. A level's make-up is Löwdin's, in the free atoms' orbitals.", "dipole_and_polarisability": "ωB97M-V without its VV10 term, in PySCF, with all electrons in x2c-TZVPPall and diffuse functions. The polarisability is the electronic part alone, from the dipole in small static fields."}, "checks_against_measurements": ["On 13 measured peak cross sections of main-group molecules (etchants, CO2 and halides of Si, Ga, Ge and Sn), BEB on Hartree–Fock's levels is off by a mean of 1.54 Å² (20.6%), and it misses the limits that were set beforehand (20% in values, 50% in their differences, and 85% of those with the right sign). Its mean signed error is -9.8%, and its largest is 3.71 Å². Its differences between related molecules are 38% off, and 10 of the 11 that are clearly not zero have the right sign. On those 13, BEB on G₀W₀'s levels is off by 22.7%, and misses the limits too. On 7 more (alcohols, oxides of nitrogen and C2H2), which are too few to judge, the two are off by 12.5% and 20.6%, or 16.1% and 19.5% with a rough value for SiMe4.", "The rates, and the cross sections away from the peak, aren't checked.", "On 240 measured photoelectron bands up to 20 eV, of 50 small closed-shell molecules with no metal (matched in order), G₀W₀ is off by a mean of 0.24 eV (1.6%) and at most 1.0 eV, which passes the limit of 3% that was set beforehand. On 58 measured first bands of closed shells, many with heavy atoms, G₀W₀ is off by a mean of 0.15 eV (1.3%) and at most 0.5 eV, which passes the limit of 3% that was set beforehand. Radicals' aren't checked.", "On 16 measured polarisabilities (of hydrides, halides, three metallocenes and OsO4), ωB97M-V is off by a mean of 0.31 Å³ (3.6%), which passes the limit of 6% that was set beforehand, as do its trends. It had no case like this one, so this counts as unchecked."], "vertical_ionisation_energy_eV": {"ωB97M-V": 9.52, "PBE0-D3(BJ)": 9.2, "r²SCAN-D4": 9.04, "B2GP-PLYP-D3(BJ)": 9.34, "CCSD(T)": 9.47}, "Hartree–Fock_orbitals_[binding_eV,kinetic_eV,electrons]": [[10.0, 14.9, 2, "moved to the ionisation energy"], [10.4, 13.4, 2], [10.8, 14.1, 2], [11.1, 14.7, 2], [11.3, 18.8, 2], [13.0, 15.2, 2], [14.1, 16.1, 2], [14.3, 18.1, 2], [17.5, 21.7, 2], [24.8, 11.1, 2], [25.8, 12.0, 2], [29.4, 14.1, 2], [211.2, 297.0, 2]], "BEB_cross_section_Å²": {"10 eV": 0.104, "12 eV": 1.25, "15 eV": 3.96, "20 eV": 8.07, "30 eV": 12.7, "50 eV": 15.4, "70 eV": 15.4, "100 eV": 14.1, "200 eV": 10.4, "500 eV": 5.71, "1000 eV": 3.37}, "its_peak": {"eV": 58, "Å²": 15.6}, "BEB_rate_coefficient_for_Maxwellian_electrons_m³_per_s": {"kT = 2 eV": {"value": 6.4e-16, "with_the_methods'_highest_and_lowest_ionisation_energies": [6.4e-16, 7.3e-16]}, "kT = 3 eV": {"value": 4.9e-15, "with_the_methods'_highest_and_lowest_ionisation_energies": [4.9e-15, 5.3e-15]}, "kT = 5 eV": {"value": 2.9e-14, "with_the_methods'_highest_and_lowest_ionisation_energies": [2.9e-14, 3.1e-14]}, "kT = 10 eV": {"value": 1.3e-13, "with_the_methods'_highest_and_lowest_ionisation_energies": [1.3e-13, 1.4e-13]}}, "on_G₀W₀'s_levels": {"G₀W₀_levels_[binding_eV,kinetic_eV,electrons,make-up]": [[9.7, 15.3, 2, "92% I 5p"], [10.1, 13.6, 2, "100% I 5p"], [10.5, 14.9, 4, "74% I 5p, 24% Br 4p"], [10.8, 18.7, 2, "63% Br 4p, 34% I 5p"], [12.4, 15.1, 2, "50% Br 4p, 26% B 2p"], [13.2, 16.3, 2, "44% I 5p, 25% Br 4p"], [13.5, 18.3, 2, "36% I 5p, 32% Br 4p"], [16.2, 22.4, 2, "29% Br 4p, 24% I 5p"], [21.4, 11.3, 2, "78% I 5s, 21% B 2p"], [22.3, 12.1, 2, "69% I 5s"], [25.1, 14.4, 2, "73% Br 4s"], [190.3, 296.6, 2, "100% B 1s", "DFT's"]], "BEB_cross_section_Å²": {"10 eV": 0.0691, "12 eV": 1.56, "15 eV": 4.64, "20 eV": 9.02, "30 eV": 14.0, "50 eV": 16.9, "70 eV": 16.7, "100 eV": 15.3, "200 eV": 11.1, "500 eV": 6.1, "1000 eV": 3.59}, "its_peak": {"eV": 56, "Å²": 17.0}, "BEB_rate_coefficient_for_Maxwellian_electrons_m³_per_s": {"kT = 2 eV": 7.6e-16, "kT = 3 eV": 5.7e-15, "kT = 5 eV": 3.3e-14, "kT = 10 eV": 1.5e-13}, "agreement": "Its first level, at 9.66 eV, is within 1% of ωB97M-V's vertical ionisation energy without its spin–orbit shift. Its peak is 9% above that on Hartree–Fock's levels, and its rate at kT = 3 eV is 16% above theirs."}, "in_ωB97M-V": {"dipole_moment_D": 0.09, "mean_polarisability_Å³": 15.6}, "atoms_in_ωB97X-D3(BJ)_Å": "B 0.000 0.000 0.000; Br 0.394 1.114 -1.475; I 1.456 -0.344 1.472; I -1.892 -0.895 0.162", "run_times": ["ωB97X-D3(BJ) relaxations of a neutral species, with its vibrations, and its single points in four functionals and with spin–orbit coupling, and its ions at that structure, its Hartree–Fock orbitals and its dipole in small fields, in PySCF (4 atoms): 247 s on 8 vCPUs (AMD EPYC).", "ωB97X-D3(BJ) single points of a neutral and its cation, with the neutral's Hartree–Fock orbitals and G0W0 levels, in PySCF (4 atoms): 70 s on 4 vCPUs (AMD EPYC)."]}